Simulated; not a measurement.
{"formula": "Ba6Ru2ON6", "space_group": "R-3", "property": "relaxed structure and formation energy", "method": {"name": "r²SCAN", "program": "dft", "known_error": "On compounds other than oxides and halides in our tests, it missed measured formation enthalpies by 0.06 eV per atom and volumes by 1.6% on average. Its competing phases and elements may have used any of our builds. Put on one zero, their energies agreed within 0.13 meV per atom in nine of ten, but about one magnetic run in fifty ended in another state."}, "notes": ["A learned potential took the relaxation's first steps, and DFT finished it. No distortion of lower symmetry was looked for, except any that an order of spins or orbitals brings, so the crystal may be unstable against one.", "The hull is built from a list of measured and predicted phases of these elements, in the same method. Most of those were relaxed by a learned potential and then loosely by DFT, which in a few left the potential's cell as it was.", "In our tests the cohesive energies of 22 transition metals missed by 0.4 eV per atom on average, and a compound carries its elements' errors in proportion.", "The states at the Fermi level are averaged over about 0.1 eV.", "The formation energy is relative to bcc Ba, hcp Ru, O₂ molecules and N₂ molecules.", "Our list of phases has no other structure of this formula, so none was compared.", "The calculation leaves out spin–orbit coupling, which is strong on Ru, and can change or remove the moments, and with them the order and any gap.", "r²SCAN can give a metal moments that are too large, or that the real one lacks, and can choose the wrong order."], "structure": {"cell": {"a": 8.046, "c": 17.295}, "sites": [["Ba", "18f", 0.016, 0.4289, 0.7478], ["Ru", "6c", 0, 0, 0.2492], ["O", "3a", 0, 0, 0], ["N", "18f", 0.0088, 0.2301, 0.2478]], "relaxed_in": "r²SCAN", "before_relaxation": {"source": "a calculated one, made by putting other elements into a structure from the Materials Project or the Crystallography Open Database and relaxing it with the learned potential PET-OMat", "space_group": "R-3", "cell": {"a": 8.117, "c": 17.49}, "sites": [["Ba", "18f", 0.0168, 0.4287, 0.7482], ["Ru", "6c", 0, 0, 0.2473], ["O", "3a", 0, 0, 0], ["N", "18f", 0.0104, 0.2303, 0.2463]]}}, "values": {"formation_energy_eV_per_atom": -0.939, "energy_above_hull_meV_per_atom": 0, "cohesive_energy_eV_per_atom": 4.7, "band_gap_eV": 0.0, "states_at_fermi_level_per_eV_per_atom": 0.33, "unenhanced_sommerfeld_coefficient_mJ_per_K2_per_mol_of_atoms": 0.77, "density_g_per_cm3": 5.79, "volume_Å3_per_atom": 21.54, "magnetic_order": "antiferromagnetic", "kind_of_order_is_decided_in_this_method": true, "net_moment_μB_per_formula_unit": 0.0, "dimensions_of_bonding": 3, "is_polar": false, "nearest_neighbours_Å": {"Ru–N": 1.82, "Ba–O": 2.69}, "neighbours": {"Ba": "1 O at 2.69 Å and 5 N at 2.85 to 3.03 Å", "Ru": "3 N at 1.82 Å [RuN₃ trigonal plane]", "O": "6 Ba at 2.69 Å", "N": "1 Ru at 1.82 Å and 5 Ba at 2.85 to 3.03 Å"}, "shortest_distances_of_other_pairs_Å": {"Ba–Ru": 3.39, "Ba–Ba": 3.63}, "lowest_mixture_of_other_formulas": [{"formula": "Ba3RuN3", "space_group": "P6_3/m", "share_of_atoms": 0.622, "formation_energy_eV_per_atom": -0.677, "structure_is_from": "the Materials Project"}, {"formula": "BaN2", "space_group": "C2/c", "share_of_atoms": 0.2, "formation_energy_eV_per_atom": -0.68, "structure_is_from": "the Materials Project"}, {"formula": "BaO", "space_group": "Fm-3m", "share_of_atoms": 0.133, "formation_energy_eV_per_atom": -2.759, "structure_is_from": "the Materials Project"}, {"formula": "Ru", "share_of_atoms": 0.044}], "energy_above_that_mixture_meV_per_atom": -14}, "notes_on_the_results": {"notes": ["Through its 1 O and 5 N, Ba shares faces with 2 Ba, edges with 6 Ba and 1 Ru, and corners with 7 Ba (Ba–N/O–Ba 98 to 180°) and 3 Ru. Through its 3 N, Ru shares edges with 3 Ba, and corners with 9 Ba.", "The relaxed crystal is itself among the listed phases, one built by analogy with a form of Ba₆Os₂ON₆.", "Any gap is under 0.05 eV. Its Fermi level lies about 0.2 eV below a gap of about 0.6 eV, with 2 holes between them for every 30 atoms."]}, "run_times": {"relaxation_and_ground_state": ["The learned potential PET-MAD, first guess at the structure, which DFT may not use (15 atoms): 17 s on 4 vCPUs (AMD EPYC).", "r²SCAN single point, 3 runs (15 atoms): from 13 s (162 k-points, light settings) to 19 s (4×4×4 k-mesh, spin-polarised, light settings) on 4 vCPUs (AMD EPYC), summing to 46 s.", "r²SCAN single point, 19 runs (spin-polarised): from 9 s (30 atoms, 32 k-points, light settings) to 91 s (30 atoms, 200 k-points) on 16 vCPUs (AMD EPYC), summing to 8.3 min.", "r²SCAN relaxation, 9 runs (spin-polarised): from 20 s (15 atoms, 5×5×5 k-mesh, 5 steps) to 1.9 min (15 atoms, 5×5×5 k-mesh, 14 steps) on 16 vCPUs (AMD EPYC), summing to 8.9 min.", "r²SCAN single point with band energies (30 atoms, 200 k-points, bands at 68 k-points, spin-polarised): 71 s on 16 vCPUs (AMD EPYC).", "Together these used 5.0 vCPU-hours."]}}